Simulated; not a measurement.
{"formula": "Ga2TeS4", "space_group": "I4/m", "property": "point defect", "of": {"defect": "interstitial H"}, "method": {"name": "r²SCAN+rVV10 supercell at one k-point, searched from several starting structures in PBEsol, corrected for its size, and set against HSE06's band edges", "program": "VASP 6.6.1, with our DFT code for the band edges and the permittivity, and pydefect 0.10.1 for the correction", "known_error": "Hydrogen's levels were 0.07 eV from measured ones on average in eight semiconductors; formation energies were 0.5 eV off for Schottky and Frenkel pairs, nearly all in halides, and a like calculation of neutral oxygen vacancies was 0.8 eV off."}, "notes": ["Charges from +1 to −1 were calculated, in a supercell of 56 atoms whose images lie 11.9 Å apart. There, at one mean-value k-point, away from Γ, VASP relaxed eleven defect structures with PBEsol, and then, with r²SCAN+rVV10, the best at each charge that the defect held. A relaxation stops, often at its first step in the second functional, once it is predicted to gain under 4 meV more in the first or 8 meV in the second, and that gain is counted. One that runs out of steps may have up to 50 meV left. The size correction (after Kumagai and Oba) uses a static permittivity of 8 to 21 by axis.", "H₂ is taken as no richer than at 1000 K and 1 bar, and all else is at 0 K. Steam and hydrogen's other gaseous compounds are counted only as solids at 0 K, so in a crystal that hydrogen reduces easily the true formation energy is higher.", "Only its likeliest places were calculated, so a lower one may have been missed. Only the nearest neighbours are listed, so longer bonds may be left out. HSE06 often makes so wide a gap too narrow, by a few tenths of an eV or, in the widest, by over 2 eV, so levels may lie further from one edge or both than is given, and one just inside the true gap may be missed. The edges' error also passes into the formation energies of charged states, and of those with a shallow or localised carrier.", "The remaining notes are on the crystal's structure and ground state.", "The gap in r²SCAN+rVV10 is typically 20 to 30% too narrow, by our tests."], "structure": {"cell": {"a": 7.246, "c": 6.138}, "sites": [["Ga", "4d", 0, 0.5, 0.25], ["Te", "2a", 0, 0, 0], ["S", "8h", 0.1662, 0.333, 0]], "relaxed_in": "r²SCAN+rVV10", "starting_structure": "a calculated one from the Alexandria database"}, "values": {"host_band_gap_eV": 2.59, "stable_charges": [1, -1], "further_charges_may_be_stable": true, "transition_levels": [{"charges": "+1/-1", "above_valence_band_eV": 1.55, "below_conduction_band_eV": 1.04}], "formation_energy_with_fermi_level_at_valence_band_top_eV": {"+1": 0.2, "0": 1.8, "-1": 3.3}, "formation_energy_with_fermi_level_in_mid_gap_eV": 1.5, "growth_for_these_energies": {"favours_the_defect": "most", "chemical_potentials_from_elements_at_0_K_eV": {"H": -0.71}, "in_equilibrium_with": ["H₂ gas at 1000 K and 1 bar"]}, "capture_of_a_carrier": {"charge_before": -1, "captures": "hole", "zero_phonon_line_eV": 1.5, "relaxation_energy_eV": 0.86, "mean_phonon_energy_meV": null, "huang_rhys_factor": null, "classical_barrier_to_nonradiative_capture_eV": null, "emission_peak_if_radiative_eV": 0.64, "emission_width_at_300_K_eV": 0.59}}, "ground_state": {"method": "r²SCAN+rVV10", "program": "our DFT code", "energy_above_hull_meV_per_atom": 8, "magnetic_order": "none"}, "notes_on_the_results": {"notes": ["Aligned by the mean electrostatic potential, HSE06's valence-band top lies 0.35 eV below r²SCAN+rVV10's, and its conduction-band bottom 0.20 eV above r²SCAN+rVV10's, whose gap is 2.03 eV with the supercell's settings. These values leave out spin–orbit coupling, which hardly changes the ground state's gap. Unless it is said below, a deep level stays put while those edges move, so its depth changes by that edge's shift.", "The level (+1/−1) takes more than one electron at once, but there the charge 0 lies 0.05 eV higher, so near that a negative U isn't shown.", "At a charge of +1, it has 1 S at 1.34 Å. At a charge of −1, it has 1 Te at 1.72 Å and 1 S at 1.91 Å, and 2 S atoms have moved 0.7 Å away from it.", "At a charge of −1 the defect can capture a hole from the valence-band top, which frees 1.50 eV. The atoms then rearrange, by 7.8 amu^½ Å in mass-weighted distance, and give 0.86 eV to phonons, so the emission peaks at 0.64 eV. Of that relaxation, 0.13 eV is the correction for the cell's size, mostly for the ions' polarisation beyond it. The motion and its forces are only those within the cell. An atom moves by 1.5 Å or more, so that distance is too long if a like site lies nearer. By the forces that set off that motion, the phonons' mean energy is 58 meV, and so the Huang–Rhys factor is 15. That makes the band 0.53 eV wide at half its height in the cold, and 0.59 eV at 300 K. The two states' parabolas cross 0.12 eV up, which is the classical barrier to capture without light. Any error in HSE06's gap passes into these energies. This capture is at the level (0/−1), 1.50 eV above the valence-band top and 1.08 eV below the conduction-band bottom. That isn't among the levels above, since the state at a charge of 0 misses being stable by 0.05 eV where it comes nearest. In that state, with one unpaired electron and 86% of the atoms' spin on one Te and one S, it has 1 S at 1.37 Å. One pair of parabolas doesn't describe so long a move, so the phonons' energy, the Huang–Rhys factor and the barrier can't be trusted. In our tests in GaN, this method's emission peaks were 0.15 to 0.9 eV too low."]}, "run_times": {"this_property": ["Our DFT code, r²SCAN single point, 2 runs (7 atoms): 8 s (4×4×4 k-mesh) and 10 s (256 k-points) on 4 vCPUs (AMD EPYC).", "Our DFT code, r²SCAN single point with band energies, 4 runs (7 atoms, 4×4×4 k-mesh): from 7 s (bands at 36 k-points) to 12 s (bands at 79 k-points) on 4 vCPUs (AMD EPYC), summing to 35 s.", "Our DFT code, HSE06 single point with band energies (7 atoms, 4×4×4 k-mesh, bands at 4 k-points): 46 s on 16 vCPUs (AMD EPYC).", "Our DFT code, r²SCAN single point with band energies (7 atoms, 108 k-points, bands at 4 k-points): 7 s on 4 vCPUs (AMD EPYC).", "Our DFT code, r²SCAN DFPT Γ-point phonons, permittivity and Born charges with their ground state (7 atoms, 96 k-points, further k-points of its own for the field's response): 15 s on 16 vCPUs (AMD EPYC).", "pydefect, finite-size charge corrections, 12 runs: 2 to 3 s each on 4 vCPUs, summing to 26 s.", "Its runs, timed or not, include those on the perfect crystal, and any on an element, but not those behind its hull of competing phases."]}}